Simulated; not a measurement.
{"formula": "Cs2K2HgSb2", "space_group": "R-3m", "property": "spin–orbit splittings at the band edges", "method": {"name": "r²SCAN with spin–orbit coupling", "program": "dft", "known_error": "In our tests on 11 semiconductors with no atom heavier than tellurium, r²SCAN's split-off energies were typically 5% under the measured ones (in Carrier and Wei, arXiv:cond-mat/0403409), while its gaps are usually too narrow, and its spin splittings have had only one test against measurement (Sakano et al., arXiv:1205.3005)."}, "notes": ["The bands, and so the gap, were made self-consistent with spin–orbit coupling, with no atom moved.", "The crystal has an inversion, which with time reversal keeps every level twofold, so no band's spins are split.", "The remaining notes are on the crystal's structure and ground state.", "Without spin–orbit coupling, a narrow gap in r²SCAN+rVV10 of a compound of Sb, Te, Hg or Tl can be too wide as well as too narrow."], "structure": {"cell": {"a": 6.09, "c": 31.932}, "sites": [["Cs", "6c", 0, 0, 0.2038], ["K", "6c", 0, 0, 0.3801], ["Hg", "3a", 0, 0, 0], ["Sb", "6c", 0, 0, 0.0829]], "relaxed_in": "r²SCAN+rVV10", "starting_structure": "a calculated one from the Open Quantum Materials Database"}, "values": {"r²SCAN_gap_without_the_coupling_eV": 1.14, "r²SCAN_gap_with_the_coupling_eV": 1.09, "valence_top_at": "Γ", "conduction_bottom_at": "Γ", "valence_spin_splitting_meV": 0, "valence_spin_splitting_coefficient_α_eV_Å": 0, "conduction_spin_splitting_meV": 0, "conduction_spin_splitting_coefficient_α_eV_Å": 0}, "ground_state": {"method": "r²SCAN+rVV10", "program": "dft", "energy_above_hull_meV_per_atom": 17, "magnetic_order": "none"}, "notes_on_the_results": {"notes": ["Without the coupling, neither edge is a threefold level that lies clear of the other bands, so no split-off energy is given."]}, "run_times": {"this_property": ["r²SCAN single point, 2 runs (7 atoms): 10 s (32 k-points) and 15 s (108 k-points) on 4 vCPUs (Intel Xeon).", "r²SCAN single point with band energies, 2 runs (7 atoms, 32 k-points): 16 s (bands at 19 k-points) and 22 s (bands at 40 k-points) on 4 vCPUs (Intel Xeon).", "r²SCAN+SOC single point with band energies (7 atoms, 32 k-points, with a search for the band edges over many further k-points): 6 s on 16 vCPUs (AMD EPYC).", "Together these used 5.8 vCPU-minutes."]}}